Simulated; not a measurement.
{"formula": "TaNb3V", "space_group": "C2/m", "property": "electric field gradients and quadrupole couplings", "method": {"name": "r²SCAN", "program": "dft", "known_error": "In our tests on 74 crystals, none a known magnet or with a U, 83 quadrupole couplings lay typically 10% from the measured ones, but small ones can be far off, and in four salts with nearly degenerate d orbitals Fe's Mössbauer splittings were mostly 1.6 to 3 times too large."}, "notes": ["The gradients are for atoms at rest. Vzz is the tensor's principal value of largest size. A coupling is the size of eQVzz/h, for the isotope's tabulated quadrupole moment Q (Stone, IAEA, INDC(NDS)-0833, 2021). A site's number counts its element's sites in the structure's order.", "Spin–orbit coupling is left out, which can move the gradients at and beside Ta. In our tests it moved some heavy elements' by next to nothing, and Bi's in Bi₂Se₃ by over half.", "The gradients are those of the magnetic state, whose order, uneven filling of the orbitals or slight distortion can give a site a gradient or an asymmetry that the structure's symmetry forbids. Where it makes a site's atoms differ, the largest is given. An NQR line leaves out the hyperfine field of that order, which would split it.", "The remaining notes are on the crystal's structure and ground state.", "r²SCAN can give a metal moments that are too large, or that the real one lacks, and can choose the wrong order."], "caution": "Some of these results are doubtful; see the notes after them.", "structure": {"cell": {"a": 9.701, "b": 4.652, "c": 8.019, "beta": 106.32}, "sites": [["Ta", "4i", 0.1525, 0, 0.05], ["Nb", "4i", 0.0545, 0, 0.355], ["Nb", "4i", 0.2489, 0, 0.7405], ["Nb", "4i", 0.4517, 0, 0.1535], ["V", "4i", 0.3498, 0, 0.4482]], "relaxed_in": "r²SCAN", "starting_structure": "a calculated one from the Alexandria database"}, "values": {"sites": {"Ta": {"Vzz_1e21_V_per_m2": 2.21, "asymmetry": 0.68, "isotope": "181Ta", "quadrupole_coupling_size_MHz": 169, "highest_NQR_line_MHz": 34.5}, "Nb1": {"Vzz_1e21_V_per_m2": -0.54, "asymmetry": 0.98, "isotope": "93Nb", "quadrupole_coupling_size_MHz": 4.14, "highest_NQR_line_MHz": 0.634}, "Nb2": {"Vzz_1e21_V_per_m2": 2.06, "asymmetry": 0.26, "Vzz_axis": "towards a neighbouring Nb", "isotope": "93Nb", "quadrupole_coupling_size_MHz": 15.9, "highest_NQR_line_MHz": 2.64}, "Nb3": {"Vzz_1e21_V_per_m2": 1.52, "asymmetry": 0.61, "Vzz_axis": "along its bonds to Nb and Ta", "isotope": "93Nb", "quadrupole_coupling_size_MHz": 11.8, "highest_NQR_line_MHz": 1.9}, "V": {"Vzz_1e21_V_per_m2": -0.6, "asymmetry": 0.02, "isotope": "51V", "quadrupole_coupling_size_MHz": 0.751, "highest_NQR_line_MHz": 0.161}}}, "ground_state": {"method": "r²SCAN", "program": "dft", "energy_above_hull_meV_per_atom": 66, "magnetic_order": "antiferromagnetic"}, "notes_on_the_results": {"notes": ["By Löwdin's projections, Nb1's d orbitals hold 4.43 electrons, and dxy + dx²−y² − (dxz + dyz)/2 − dz² is −0.05, with z along the axis of Vzz; Nb2's d orbitals hold 4.43 electrons, and dxy + dx²−y² − (dxz + dyz)/2 − dz² is −0.06, with z along the axis of Vzz; Nb3's d orbitals hold 4.43 electrons, and dxy + dx²−y² − (dxz + dyz)/2 − dz² is −0.05, with z along the axis of Vzz. These counts move charge from anions to cations, so they compare only between sites with like neighbours, and to about 0.03 electron. A positive imbalance makes Vzz more positive, but uneven p orbitals, which aren't counted, often outweigh it.", "At Ta and V, a coarser mesh of k-points may change the gradient by up to a quarter, or by 0.04 × 10²¹ V/m² where it is small.", "Where the asymmetry is near 1, Vzz's sign and axis say little."]}, "run_times": {"this_property": ["r²SCAN single point with electric field gradients, 2 runs (10 atoms, spin-polarised): 3.7 min (1,152 k-points) and 4.5 min (2,430 k-points) on 16 vCPUs.", "r²SCAN single point (10 atoms, 576 k-points, spin-polarised): 1.9 min on 16 vCPUs (AMD EPYC).", "Together these used 2.7 vCPU-hours."]}}